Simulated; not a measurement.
{"material": "an amorphous solid of 50.0% Na₂O, 50.0% B₂O₃ by moles", "nominal_atomic_percent": {"B": 25.0, "Na": 25.0, "O": 50.0}, "how_its_cells_were_made": "The learned potential PET-MAD-S 1.6 cooled 6 melts of about 100 atoms (starting temperature 1600 to 2100 K) at 44 to 58 K/ps, with its pressure corrected to DFT's, to 45% of their starting temperature, and then to 300 K in a few ps. VASP, in r²SCAN+rVV10 without spin, then relaxed each glass's atoms and volume at 0 K. Springs kept the hot anions from pairing. So fast a quench leaves more disorder than a real glass has, and the composition may really crystallise or unmix.", "caution": "Some of these results are doubtful; see the notes after them.", "cell": "Number 5 of 6. One cell's values scatter about the glass's.", "atoms_in_the_cell": {"B": 25, "Na": 25, "O": 50}, "structure": {"method": "A learned potential's quench, last relaxed in r²SCAN+rVV10 by our DFT code.", "cubic_cell_side_angstrom": 10.665, "positions_angstrom": {"B": [[3.8, 3.24, 9.49], [3.44, 7.87, 1.62], [5.69, 4.4, 2.85], [8.02, 4.26, 6.79], [6.77, 3.74, 0.86], [9.88, 0.59, 2.26], [10.0, 5.82, 0.52], [1.42, 2.32, 4.08], [5.6, 8.58, 2.58], [2.45, 5.5, 6.22], [10.19, 8.66, 9.25], [4.05, 0.89, 10.4], [4.42, 6.93, 8.03], [2.46, 0.72, 5.75], [8.43, 8.06, 9.63], [4.09, 4.49, 7.48], [7.41, 0.22, 9.3], [6.95, 2.93, 5.97], [8.24, 0.23, 7.55], [0.51, 2.08, 6.37], [6.9, 8.11, 3.94], [8.98, 2.4, 0.94], [0.49, 1.53, 0.35], [4.05, 10.23, 1.78], [1.1, 7.17, 4.96]], "Na": [[6.57, 1.03, 1.75], [5.49, 8.92, 10.04], [10.5, 4.52, 5.92], [6.89, 5.51, 8.86], [9.75, 9.01, 5.22], [1.42, 10.05, 3.28], [4.39, 5.82, 0.19], [3.01, 9.25, 7.96], [6.8, 8.46, 6.78], [1.89, 9.91, 10.63], [2.25, 5.25, 2.9], [0.24, 0.53, 8.38], [8.64, 1.41, 4.59], [4.91, 6.06, 4.75], [4.26, 2.68, 4.6], [10.36, 6.64, 7.46], [3.31, 2.97, 1.51], [9.29, 8.42, 2.11], [8.59, 5.8, 4.04], [8.93, 3.09, 8.92], [4.98, 1.1, 7.55], [2.0, 6.4, 9.71], [1.15, 3.67, 9.02], [3.65, 8.65, 5.22], [7.09, 6.49, 1.31]], "O": [[8.88, 1.58, 2.05], [6.32, 4.75, 0.16], [3.05, 9.26, 1.8], [8.67, 0.74, 8.83], [1.66, 5.5, 7.3], [7.27, 7.53, 9.86], [5.48, 8.23, 4.02], [8.88, 0.12, 6.43], [1.56, 3.04, 3.0], [10.55, 6.61, 5.07], [3.08, 4.12, 10.16], [4.7, 7.54, 6.87], [9.79, 10.4, 3.26], [8.71, 5.16, 7.42], [4.47, 2.16, 10.07], [9.44, 6.09, 1.62], [9.11, 8.28, 8.38], [7.8, 7.87, 4.84], [1.43, 1.44, 10.12], [0.76, 8.94, 8.95], [6.24, 2.02, 5.41], [6.93, 10.46, 7.98], [3.5, 0.02, 6.13], [3.93, 7.46, 9.16], [1.4, 8.46, 4.79], [2.27, 6.25, 5.06], [7.94, 3.05, 0.38], [3.85, 0.77, 1.17], [9.49, 8.54, 10.49], [6.54, 5.35, 3.26], [0.39, 2.52, 5.03], [10.16, 2.52, 0.26], [4.73, 5.49, 8.13], [5.25, 9.97, 2.33], [6.25, 3.28, 2.05], [2.58, 6.95, 1.32], [4.84, 7.7, 1.69], [0.3, 0.56, 1.37], [3.61, 4.66, 6.18], [3.91, 10.52, 9.59], [1.41, 1.04, 6.61], [3.94, 3.26, 8.07], [2.36, 1.29, 4.43], [6.95, 3.46, 7.31], [10.54, 2.67, 7.36], [8.08, 3.73, 5.47], [7.06, 8.38, 2.54], [6.9, 0.08, 10.46], [10.53, 5.56, 10.07], [4.36, 4.33, 3.08]]}}, "density": {"method": "The volume that VASP's r²SCAN+rVV10 gave after the learned potential's quench.", "known_error": "It was 4% from the measured density (root mean square) in 45 oxide glasses and dense films.", "g_per_cm3": 2.25}, "thermal_conductivity": {"method": "Calculated by the harmonic theory of Allen and Feldman, in r²SCAN+rVV10 without spin, by our plane-wave PAW DFT code. That relaxed the cell's atoms again at its volume, to 0.003 eV/Å, and found its force constants by perturbation theory, at 500 eV and Γ. They were interpolated to 4×4×4 wavevectors, with the long-ranged forces of the Born charges. A mode's diffusivity sums its couplings to the others by the heat flux, and we gave that sum's delta function a Gaussian's standard deviation of 1.1 meV, which is four spacings of the lower half of the modes. The modes have Bose–Einstein statistics, and the structure is frozen at every temperature. Anharmonicity, the long free paths of sound waves, any electrons' heat and a film's interfaces are left out.", "known_error": "It usually reads low, and it failed its check on films. For about 55 bulk oxide glasses at room temperature, it gave a median 0.8 of the measured value, and 0.65 to 1.1 for eight in ten. About a quarter of those were measured as diffusivities, which we multiplied by our own heat capacities. For 19 oxide and nitride films the median was 0.8 too, but that range was 0.5 to 1.6, and it predicted the changes between one laboratory's films no better than assuming none. In–Zn and In–Ga–Zn oxides read 0.45 to 0.75, and no oxide of Hf or Zr could be checked. Other temperatures are nearly unchecked, and the cold values can be much lower still, as Si₃N₄'s was at 100 K.", "at_300_k_w_per_m_k": 0.574, "along_x_y_and_z_at_300_k_w_per_m_k": [0.583, 0.608, 0.532], "by_temperature_w_per_m_k": {"100 K": 0.405, "150 K": 0.489, "200 K": 0.531, "250 K": 0.557, "300 K": 0.574, "400 K": 0.599, "500 K": 0.616, "600 K": 0.629}}, "dielectric_response": {"method": "Perturbation theory in r²SCAN+rVV10 by our DFT code, on a shifted 2×2×2 mesh, with the ions' part from the harmonic modes at Γ. One soft mode can dominate that part in a cell.", "known_error": "These weren't themselves checked against measurements. In 356 oxide cells both constants were a median 2% above those of a method in VASP, whose static constant erred by about 25% against measured oxides. That one was 1.6 to 1.8 times too high for five of nine films with much La or Zr, and only 0.4 to 0.6 of the four highest measured constants, those of Nb₂O₅, SrTa₂O₆, LaLuO₃ and a bismuth borate.", "electronic_dielectric_constant": 2.22, "static_dielectric_constant": 6.83, "mean_born_charges_e": {"B": 1.84, "Na": 1.06, "O": -1.45}}, "notes_on_the_results": {"caution": ["In this cell, as last relaxed in r²SCAN+rVV10 by our DFT code, boron has only two neighbours within 2 Å at 1 of 25 sites. The learned potential's fast quench often leaves such atoms, which a real glass needn't have. In r²SCAN+rVV10, cells with them typically have a harmonic mode at 1,800 to 2,100 cm⁻¹, which cells without them lack."]}, "run_times": ["r²SCAN+rVV10 relaxation, perturbation theory with a field and Allen–Feldman sums in our DFT code (100 atoms): 491 s on 16 vCPUs (AMD EPYC)."]}